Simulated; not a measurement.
{"material": "amorphous SiO₂/largely crystalline HfO₂ with an oxide layer of 75% Ga and 25% C", "family": "dipole layers between amorphous silica and largely crystalline hafnia", "design": {"dopant": "C", "codopant": "Ga", "share": 75}, "added_cations_1e14_per_cm2": {"C": 1.81, "Ga": 5.44}, "method": "Learned potentials made this structure. NEP89 quenched the two films, and PET-MAD relaxed them, and then, with every mass set to 25 u, melted the middle of the stack at 5000 K, held it at 3200 K for 4.5 ps, cooled it to 1400 K in 9 ps and then to 100 K, and relaxed it. r²SCAN at 500 eV (PAW, Γ point, dipole correction) then relaxed it for up to 12 steps, towards 0.12 eV/Å. Atoms tagged 0 stayed where the potentials put them, and those tagged 2 moved as one body. The undoped stacks' and crystalline oxides' values were calculated beforehand in the DFT code, with the same PAW files. A threshold shift is the vacuum step of a blank, which is the same stack with a layer of HfO₂, less this stack's. In trials with C alone, no chain of bonds joined the silica to the hafnia in 12 of 16 cells. The shift of such a cell is that of two separate faces with the oxide between them, and not of a bonded gate stack. About half of the carbon was free CO₂.", "check_against_measurements": "This method missed its check: for six elements, differences between mean shifts were 0.32 V off, where 0.25 was allowed and predicting no change gives 0.44. That supports a large change's direction, and not its size. The other quantities are unchecked. No measured shift was compared for C. No measured shift was compared for Ga.", "limits": "There is no silicon channel, gate metal or fixed charge, and the layer was put at the interface by hand. The potentials have no explicit long-range electrostatics. PET-MAD's energies favour large dipoles more than r²SCAN's do, so it probably exaggerates differences between layers. The slab's free faces can set its gap. The melt's height is fixed by an assumed volume for each oxide, which the added thickness mostly repeats.", "note": "This is one small glass. Its step scatters from glass to glass by 0.6 to 1.2 V, depending on the layer, so only the mean of many is a prediction. A state's shares are as the DFT code divides it among the atoms, and another division would give other shares.", "zero_of_the_shifts": "The blank only adds HfO₂ to HfO₂, which should shift nothing, yet its vacuum step lies 0.26 ± 0.05 V from that of the stack with no layer, for an unknown cause. So the zero of these shifts is unsure by about that much, and those from the blank were mostly more negative than the measured ones.", "threshold_shift_of_all_cells_V": {"mean": 0.051, "standard_error": 0.082, "cells": 126, "mean_from_the_stack_with_no_layer": 0.314}, "r2SCAN": {"vacuum_step_hafnia_less_silica_eV": -1.487, "slab_gap_eV": 4.274, "highest_filled_state_shares": {"Si": 0.03, "O": 0.95, "Hf": 0.01, "C": 0.0, "Ga": 0.01}, "lowest_empty_state_shares": {"Si": 0.0, "O": 0.47, "Hf": 0.5, "C": 0.0, "Ga": 0.03}, "threshold_shift_V": -0.053, "largest_force_left_eV_per_angstrom": 0.059, "dopants": {"C": {"effective_coordination_number": 2.5, "oxygen_bond_angstrom": 1.222, "share_of_its_oxygens_on_Si": 0.0, "share_of_its_oxygens_on_Hf": 0.2}, "Ga": {"effective_coordination_number": 4.39, "oxygen_bond_angstrom": 1.886, "share_of_its_oxygens_on_Si": 0.39, "share_of_its_oxygens_on_Hf": 0.39}}, "Si_O_Si_bridges": 42, "oxygens_on_one_Si": 11, "O_O_bonds": 0}, "structure_from_the_learned_potentials": {"cell_angstrom": [10.5, 10.5, 30.0], "elements": "Si O Si O O O O Si Si Si O Si Si O O O O O Si O O O Si Si O O Si O O Si Si O Si O O O O O Si O O Si O O O O O Si Si O O O O Si Si O O O O O O Si Si O O O O Si O Si O O O Hf Hf O Hf Hf O Hf Hf O O O O O O O O O Hf Hf Hf O O O O O O O Hf Hf Hf Hf O O O O Hf O O O Hf O O Hf O O O O O Hf O O O O O Hf O O O O Hf O Hf Hf Hf Hf O O O O O Hf O O C O Ga O O Ga O O C O O O Ga O O O Ga Ga Ga", "tags": "111110010000110110011101010101100001001110000101001011000001110010111011222111211211211111222111121211121212111112122212112122121112111112111221111111111111111111111", "positions_angstrom": [[6.138, 5.939, 9.909], [10.329, 4.362, 17.603], [1.575, 4.222, 11.088], [4.593, 10.187, 11.242], [6.921, 0.066, 9.84], [4.228, 0.771, 6.41], [3.615, 0.023, 8.765], [0.517, 6.763, 10.432], [8.544, 1.323, 6.526], [1.654, 8.799, 7.03], [7.317, 7.693, 6.507], [6.32, 3.353, 6.562], [8.296, 5.364, 14.134], [7.331, 2.634, 10.578], [10.498, 6.438, 8.951], [9.296, 4.572, 13.205], [1.332, 3.302, 12.456], [3.289, 8.769, 6.861], [4.272, 9.977, 7.38], [6.836, 6.086, 11.353], [0.426, 7.568, 13.668], [7.707, 9.278, 16.567], [1.027, 1.058, 6.241], [5.964, 2.864, 9.667], [3.034, 5.487, 8.427], [4.678, 2.098, 10.279], [7.544, 6.204, 7.15], [10.007, 7.757, 11.221], [8.376, 9.32, 8.39], [6.2, 10.075, 11.224], [9.147, 4.057, 16.49], [3.107, 3.1, 7.536], [0.102, 6.146, 7.371], [7.594, 2.522, 5.977], [7.888, 10.376, 6.11], [8.842, 1.908, 12.906], [9.104, 5.886, 6.843], [1.35, 9.315, 8.572], [3.727, 1.085, 11.165], [9.203, 0.694, 10.666], [3.06, 4.93, 11.052], [2.081, 4.222, 8.071], [1.308, 1.248, 7.847], [0.946, 4.78, 7.064], [2.177, 1.953, 5.463], [4.664, 10.069, 17.77], [8.712, 1.345, 8.17], [6.673, 7.229, 12.483], [7.343, 9.203, 7.11], [6.665, 4.953, 6.569], [6.753, 4.965, 14.242], [1.139, 9.95, 5.983], [6.697, 8.606, 11.66], [3.27, 6.122, 9.93], [8.544, 0.18, 9.294], [5.803, 9.532, 7.502], [6.145, 2.661, 8.04], [0.892, 7.412, 6.722], [7.179, 6.339, 8.729], [6.847, 0.651, 12.26], [1.442, 3.675, 9.524], [8.035, 1.535, 11.57], [2.012, 0.276, 8.958], [4.918, 3.121, 5.725], [9.362, 9.886, 18.628], [10.025, 1.533, 5.881], [2.201, 0.858, 10.48], [9.638, 7.968, 12.792], [5.645, 4.433, 9.75], [3.613, 2.255, 6.236], [4.742, 6.802, 9.929], [9.047, 9.413, 13.011], [2.182, 9.716, 22.688], [9.188, 8.044, 23.818], [0.448, 5.608, 22.21], [0.431, 3.701, 21.183], [9.196, 2.716, 21.608], [7.664, 0.585, 19.415], [9.197, 4.618, 22.715], [4.895, 5.619, 14.776], [5.9, 3.114, 17.676], [7.438, 6.799, 23.946], [8.858, 5.481, 15.667], [7.335, 9.179, 20.067], [5.686, 1.652, 23.392], [2.26, 9.937, 18.875], [0.445, 9.03, 20.404], [5.214, 7.453, 18.215], [3.934, 2.188, 17.773], [2.096, 2.017, 19.531], [3.929, 0.317, 23.225], [7.43, 0.316, 23.237], [5.685, 8.053, 23.812], [3.952, 6.4, 20.284], [2.3, 2.347, 15.473], [2.319, 9.562, 15.718], [3.927, 3.682, 21.214], [3.94, 9.239, 24.528], [7.452, 6.578, 20.361], [9.188, 1.648, 23.408], [2.179, 2.725, 21.601], [3.542, 8.625, 17.134], [4.197, 5.709, 18.17], [3.948, 5.611, 22.208], [5.447, 4.409, 19.048], [2.187, 1.652, 23.39], [4.992, 4.581, 16.593], [2.177, 7.145, 22.011], [0.619, 6.112, 18.167], [7.782, 3.55, 17.207], [10.193, 9.748, 15.657], [9.259, 7.231, 18.314], [3.911, 0.68, 19.259], [5.698, 4.625, 22.705], [0.809, 1.255, 17.428], [0.427, 0.314, 23.235], [5.678, 7.144, 22.006], [3.938, 6.797, 23.949], [9.809, 3.018, 15.458], [0.434, 9.234, 24.537], [3.938, 1.174, 21.348], [0.497, 0.464, 19.398], [7.427, 9.237, 24.537], [5.423, 2.083, 15.32], [2.197, 4.622, 22.707], [0.438, 6.793, 23.955], [7.448, 1.145, 21.415], [7.453, 5.609, 22.208], [7.848, 0.648, 15.312], [7.463, 3.682, 21.182], [2.328, 4.798, 18.024], [5.687, 9.717, 22.676], [5.746, 7.824, 20.089], [0.446, 6.358, 20.173], [2.092, 2.853, 17.49], [9.099, 7.987, 20.126], [5.692, 2.74, 21.573], [2.184, 8.048, 23.817], [5.48, 7.134, 13.512], [5.054, 10.392, 14.669], [0.522, 1.12, 21.4], [9.191, 7.141, 22.01], [9.182, 9.712, 22.691], [2.348, 8.201, 20.241], [3.904, 6.931, 16.089], [5.885, 1.719, 19.475], [5.245, 0.985, 14.972], [2.093, 7.206, 10.29], [2.8, 2.894, 13.701], [4.156, 9.134, 20.353], [7.133, 0.775, 17.379], [1.196, 0.709, 15.665], [0.464, 7.459, 16.626], [3.621, 4.467, 13.972], [7.589, 0.048, 16.402], [0.465, 5.379, 11.251], [2.449, 7.361, 18.394], [0.427, 1.138, 14.045], [10.18, 3.004, 13.623], [8.243, 6.978, 13.293], [3.564, 1.626, 12.669], [9.262, 1.755, 19.681], [0.958, 8.404, 15.152], [9.454, 8.7, 17.11], [9.274, 0.3, 14.119]]}, "structure_after_r2SCAN": {"cell_angstrom": [10.5, 10.5, 30.0], "elements": "Si O Si O O O O Si Si Si O Si Si O O O O O Si O O O Si Si O O Si O O Si Si O Si O O O O O Si O O Si O O O O O Si Si O O O O Si Si O O O O O O Si Si O O O O Si O Si O O O Hf Hf O Hf Hf O Hf Hf O O O O O O O O O Hf Hf Hf O O O O O O O Hf Hf Hf Hf O O O O Hf O O O Hf O O Hf O O O O O Hf O O O O O Hf O O O O Hf O Hf Hf Hf Hf O O O O O Hf O O C O Ga O O Ga O O C O O O Ga O O O Ga Ga Ga", "tags": "111110010000110110011101010101100001001110000101001011000001110010111011222111211211211111222111121211121212111112122212112122121112111112111221111111111111111111111", "positions_angstrom": [[6.175, 5.958, 9.92], [10.792, 4.731, 17.371], [1.667, 4.356, 11.046], [4.668, 10.218, 11.253], [6.921, 0.172, 9.783], [4.228, 0.771, 6.41], [3.615, 0.023, 8.765], [0.617, 6.886, 10.358], [8.544, 1.323, 6.526], [1.654, 8.799, 7.03], [7.317, 7.693, 6.507], [6.32, 3.353, 6.562], [8.558, 5.556, 13.966], [7.392, 2.693, 10.55], [10.498, 6.438, 8.951], [9.449, 4.678, 13.017], [1.515, 3.467, 12.416], [3.289, 8.769, 6.861], [4.272, 9.977, 7.38], [6.918, 6.158, 11.332], [0.692, 7.826, 13.5], [8.097, 9.573, 16.501], [1.027, 1.058, 6.241], [6.007, 2.89, 9.66], [3.034, 5.487, 8.427], [4.715, 2.109, 10.233], [7.544, 6.204, 7.15], [10.156, 7.956, 11.096], [8.376, 9.32, 8.39], [6.277, 10.164, 11.19], [9.587, 4.376, 16.315], [3.107, 3.1, 7.536], [0.102, 6.146, 7.371], [7.594, 2.522, 5.977], [7.888, 10.376, 6.11], [9.018, 2.039, 12.805], [9.104, 5.886, 6.843], [1.35, 9.315, 8.572], [3.776, 1.102, 11.125], [9.239, 0.698, 10.64], [3.153, 5.032, 11.001], [2.081, 4.222, 8.071], [1.308, 1.248, 7.847], [0.946, 4.78, 7.064], [2.177, 1.953, 5.463], [5.167, 10.413, 17.517], [8.712, 1.345, 8.17], [6.898, 7.383, 12.379], [7.343, 9.203, 7.11], [6.665, 4.953, 6.569], [7.016, 5.2, 14.136], [1.139, 9.95, 5.983], [6.912, 8.713, 11.491], [3.338, 6.198, 9.864], [8.544, 0.18, 9.294], [5.803, 9.532, 7.502], [6.145, 2.661, 8.04], [0.892, 7.412, 6.722], [7.179, 6.339, 8.729], [6.942, 0.731, 12.23], [1.463, 3.719, 9.538], [8.13, 1.617, 11.537], [2.012, 0.276, 8.958], [4.918, 3.121, 5.725], [9.882, 10.217, 18.445], [10.025, 1.533, 5.881], [2.232, 0.857, 10.482], [9.858, 8.174, 12.675], [5.675, 4.455, 9.792], [3.613, 2.255, 6.236], [4.809, 6.858, 9.878], [9.217, 9.58, 12.952], [2.764, 10.076, 22.463], [9.77, 8.404, 23.593], [1.031, 5.968, 21.985], [1.017, 4.06, 20.962], [9.781, 3.076, 21.388], [8.219, 0.942, 19.219], [9.78, 4.978, 22.49], [5.166, 5.846, 14.621], [6.377, 3.489, 17.553], [8.021, 7.159, 23.721], [9.229, 5.749, 15.442], [7.866, 9.537, 19.867], [6.268, 2.012, 23.167], [2.812, 10.261, 18.643], [1.008, 9.379, 20.197], [5.727, 7.807, 17.971], [4.463, 2.499, 17.543], [2.654, 2.337, 19.313], [4.511, 0.677, 23.0], [8.012, 0.676, 23.012], [6.268, 8.413, 23.586], [4.497, 6.775, 20.058], [2.657, 2.604, 15.316], [2.681, 9.862, 15.508], [4.506, 4.042, 21.0], [4.523, 9.599, 24.303], [8.021, 6.935, 20.138], [9.771, 2.008, 23.183], [2.764, 3.076, 21.385], [4.012, 8.999, 16.878], [4.666, 6.09, 17.945], [4.531, 5.971, 21.983], [5.965, 4.831, 18.855], [2.77, 2.012, 23.165], [5.378, 4.84, 16.408], [2.759, 7.505, 21.786], [1.146, 6.433, 17.952], [8.248, 3.888, 17.081], [10.56, 10.0, 15.493], [9.769, 7.554, 18.131], [4.459, 1.002, 19.039], [6.281, 4.985, 22.48], [1.29, 1.565, 17.264], [1.01, 0.674, 23.01], [6.261, 7.504, 21.781], [4.52, 7.157, 23.724], [10.194, 3.278, 15.315], [1.016, 9.594, 24.312], [4.495, 1.526, 21.129], [1.038, 0.79, 19.197], [8.01, 9.597, 24.312], [5.615, 2.115, 14.812], [2.78, 4.982, 22.482], [1.021, 7.153, 23.73], [8.017, 1.513, 21.2], [8.036, 5.969, 21.983], [8.14, 0.864, 15.14], [8.044, 4.045, 20.959], [2.815, 5.105, 17.833], [6.269, 10.077, 22.451], [6.302, 8.157, 19.839], [1.013, 6.712, 19.961], [2.615, 3.158, 17.308], [9.644, 8.349, 19.922], [6.273, 3.098, 21.359], [2.767, 8.408, 23.592], [5.732, 7.405, 13.437], [5.349, 10.32, 14.581], [1.1, 1.482, 21.186], [9.773, 7.501, 21.785], [9.764, 10.072, 22.466], [2.91, 8.543, 20.016], [4.287, 7.202, 15.931], [6.416, 2.097, 19.301], [5.483, 0.969, 14.677], [2.186, 7.314, 10.174], [3.088, 3.117, 13.553], [4.728, 9.49, 20.122], [7.583, 1.121, 17.233], [1.541, 1.01, 15.491], [0.947, 7.72, 16.409], [3.883, 4.701, 13.798], [7.959, 0.33, 16.274], [0.602, 5.545, 11.243], [2.969, 7.699, 18.173], [0.698, 1.354, 13.888], [10.392, 3.167, 13.479], [8.492, 7.14, 13.126], [3.655, 1.694, 12.611], [9.828, 2.096, 19.478], [1.342, 8.684, 14.933], [9.877, 8.99, 16.934], [9.569, 0.49, 13.98]]}, "run_times": ["melt and quench of 2 cells with the learned potential PET-MAD, 64 runs (165 atoms): 2,053 to 5,381 s each on 4 vCPUs (AMD EPYC, Intel Xeon).", "r²SCAN relaxation, 126 runs (165 atoms): 139 to 1,157 s each on 16 vCPUs (AMD EPYC, Intel Xeon).", "HSE06 single point, 4 runs (165 atoms): 400 to 751 s each on 16 vCPUs (AMD EPYC, Intel Xeon)."]}